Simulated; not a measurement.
{"formula": "Ac2BiIrO8", "space_group": "P-1", "property": "orbital make-up of the electronic states", "method": {"name": "r²SCAN, with Löwdin's projections of the states", "program": "our DFT code", "known_error": "In our tests on 61 crystals, our DFT code and VASP agreed within 0.05 eV on a centre and 1 point on a share nine times in ten, but another choice of orbitals often changes a share by 10 to 60% of itself, and typically moves a centre by 0.1 eV, or by 0.3 for an early metal's d and 0.7 for a metal's p."}, "notes": ["Our DFT code projects the states on free atoms' orbitals, made orthogonal by Löwdin's method, and our own script averages over energy, so counts and shares are approximate.", "A shell's centre is the mean energy of the middle 80% of its filled states, over all its element's atoms, and its marks are the means around their 10% and 90% points. Its count includes its share of the bonds, so a formally empty shell has one too.", "What a shell has below the lowest energy that is counted, as in the 2s bands of N, O and F, is left out, so its count can be short.", "Energies are from the valence-band top, and states are counted down to −12 eV, or −17 for Bi 6s. A shell may have gaps between its marks, so its centre is a mean and needn't be a level. Weight in a distant band can pull a mark far out, and the centre too.", "The shares of the highest filled and the lowest empty state are means over any states that are degenerate with them. Those within 0.3 eV can differ, since a flatter band nearby can outweigh that state.", "The rest of the states lies in shells that aren't named, such as most elements' outer s, or in no orbital, as between the atoms. Most metals' empty p shells aren't projected on, so their neighbours' counts and shares take in part of that weight.", "The d shell of Ac is wide enough to take in part of the neighbours' states, so its weight in the filled states can be too high.", "The f shell of Ac is empty in the free atom, so its count is mixed in from other states, and its weight in the filled states depends much on the projection.", "These states are calculated without spin–orbit coupling, which would split Bi 6p and Ir 5d.", "The remaining notes are on the crystal's structure and ground state.", "The magnetic orders were compared without spin–orbit coupling, which is strong on Ir, and can change which is lowest.", "r²SCAN can choose the wrong magnetic order, or give one to a crystal that really has none."], "caution": "The crystal's structure or ground state is in some doubt; see the notes after the results.", "values": {"filled_shells": {"Bi 6s": {"electrons_per_atom": 1.1, "centre_eV": -9.02, "lower_mark_eV": -10.7, "upper_mark_eV": -4.8}, "Bi 6p": {"electrons_per_atom": 1.1, "centre_eV": -4.47, "lower_mark_eV": -6.1, "upper_mark_eV": -2.2}, "Ac 6d": {"electrons_per_atom": 1.0, "centre_eV": -3.06, "lower_mark_eV": -5.6, "upper_mark_eV": -1.4}, "Ac 5f": {"electrons_per_atom": 0.4, "centre_eV": -2.57, "lower_mark_eV": -5.4, "upper_mark_eV": -1.0}, "Ir 5d": {"electrons_per_atom": 6.2, "centre_eV": -4.26, "lower_mark_eV": -6.1, "upper_mark_eV": -0.3}, "O 2p": {"electrons_per_atom": 4.8, "centre_eV": -2.72, "lower_mark_eV": -5.6, "upper_mark_eV": -1.1}}, "shares_within_0.3_eV_of_the_valence_band_top_percent": {"O 2p": 56, "Ir 5d": 37, "Ac 6d": 3, "Ac 5f": 1, "the rest": 3}, "shares_within_0.3_eV_of_the_conduction_band_bottom_percent": {"Ir 5d": 51, "O 2p": 41, "Ac 6d": 4, "Ac 5f": 2, "the rest": 3}, "shares_of_the_highest_filled_state_percent": {"O 2p": 58, "Ir 5d": 36, "Ac 6d": 2, "Ac 5f": 1, "the rest": 2}, "shares_of_the_lowest_empty_state_percent": {"Ir 5d": 53, "O 2p": 38, "Ac 6d": 4, "Ac 5f": 1, "the rest": 4}}, "structure": {"cell": {"a": 5.391, "b": 6.284, "c": 6.442, "alpha": 75.87, "beta": 75.69, "gamma": 70.29}, "sites": [["Bi", "1a", 0, 0, 0], ["Ac", "2i", 0.3831, 0.3525, 0.3096], ["Ir", "1b", 0, 0, 0.5], ["O", "2i", 0.2141, 0.0669, 0.2082], ["O", "2i", 0.2016, 0.6811, 0.5297], ["O", "2i", 0.2298, 0.06, 0.6647], ["O", "2i", 0.2557, 0.6692, 0.0175]], "relaxed_in": "r²SCAN", "starting_structure": "a calculated one from the Alexandria database"}, "ground_state": {"method": "r²SCAN", "program": "our DFT code", "energy_above_hull_meV_per_atom": 8, "magnetic_order": "antiferromagnetic"}, "notes_on_the_results": {"notes": ["The remaining notes are on the crystal's structure and ground state.", "Without a U, the gap in r²SCAN of a compound with moments on an open d shell can be several times too narrow."]}, "run_times": {"this_property": ["Our DFT code, r²SCAN single point with density of states (24 atoms, 100 k-points, 630-point k-mesh for the density of states, spin-polarised): 6.6 min on 16 vCPUs (Intel Xeon)."]}}